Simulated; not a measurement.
{"formula": "BaO", "space_group": "P6_3/mmc", "property": "point defect", "of": {"defect": "Sr on Ba's site"}, "method": {"name": "HSE06 supercell at one k-point, with the atoms held where r²SCAN left them after a search in PBEsol, and corrected for its size", "program": "VASP 6.6.1, with our DFT code for the band gap and the permittivities, and pydefect 0.10.1 for the correction", "known_error": "This sort of defect wasn't checked systematically, but donors' levels deeper than 0.1 eV were 0.3 eV from measured ones on average, and anion vacancies' 0.5 eV; it binds localised holes less deeply than our study in r²SCAN, by up to 2 eV in the widest gaps."}, "notes": ["Charges from +2 to −2 were calculated, in a supercell of 48 atoms whose images lie 10.1 Å apart. There, at one mean-value k-point, away from Γ, VASP relaxed 14 defect structures with PBEsol, and then, with r²SCAN, the best at each charge that the defect held. A relaxation stops, often at its first step in the second functional, once it is predicted to gain under 4 meV more in the first or 8 meV in the second, and that gain is counted. One that runs out of steps may have up to 50 meV left. The size correction (after Kumagai and Oba) uses a static permittivity of 16 to 38 by axis.", "An electron that might trap itself beside it wasn't sought.", "The remaining notes are on the crystal's structure and ground state.", "A real form can lie above another if it is made at high pressure or temperature. DFT can also misrank two forms, as r²SCAN puts rutile above anatase, and hcp Co above bcc.", "The gap in r²SCAN is typically 20 to 30% too narrow, by our tests."], "caution": "Some of these results are doubtful; see the notes after them.", "structure": {"cell": {"a": 3.787, "c": 6.616}, "sites": [["Ba", "2c", "1/3", "2/3", 0.25], ["O", "2a", 0, 0, 0]], "relaxed_in": "r²SCAN", "starting_structure": "a calculated one from the Materials Project"}, "values": {"stable_charges": null, "transition_levels": null}, "ground_state": {"method": "r²SCAN", "program": "our DFT code", "energy_above_hull_meV_per_atom": 15, "magnetic_order": "none"}, "notes_on_the_results": {"notes": ["VASP then ran HSE06 on three of the defect's structures and on the perfect cell, with the atoms held. Those are the states that were stable in r²SCAN or might become so, and the hybrid hasn't tested any other charge. The valence-band top is the perfect cell's highest level, moved by r²SCAN's step from its k-point to the true top, and the gap of 3.8 eV is HSE06's by our DFT code.", "Its levels in HSE06 aren't settled, since the study in r²SCAN, with self-interaction taken out, traps a hole on it, and the hybrid binds it less than that study does, and by under 0.6 eV if at all, on a structure from that study.", "Counting from the valence-band top, the study from r²SCAN's energies, in the same gap, has (+2/+1) unsettled at 0.07 eV; (+1/0) at 0.38 eV. That study's energy at a charge of +1 isn't plain r²SCAN's, whose self-interaction tends to spread a carrier. The trapped hole's energy is taken from its orbital, as calculated in the same structure without that carrier.", "These further numbers aren't settled. By HSE06's own states, at +2, +1 and 0, the metastable (+1/0) lies 0.18 eV above the valence-band top, and (+2/0) lies 0.36 eV above the valence-band top.", "The remaining notes are on the crystal's structure and ground state.", "The crystal lies 15 meV per atom above another structure of this formula, a measured one (COD 9008599) in space group Fm-3m."]}, "run_times": {"this_property": ["Our DFT code, r²SCAN single point (4 atoms, 144 k-points): 4 s on 4 vCPUs (Intel Xeon).", "Our DFT code, HSE06 single point with band energies (4 atoms, 144 k-points, bands at 1 k-point): 7 s on 16 vCPUs (AMD EPYC).", "Our DFT code, r²SCAN single point with band energies (4 atoms, 320 k-points, bands at 4 k-points): 7 s on 4 vCPUs (Intel Xeon Platinum 8259CL).", "Our DFT code, r²SCAN DFPT Γ-point phonons, permittivity and Born charges with their ground state (4 atoms, 196 k-points, 196-point k-mesh for the density and further k-points of its own for the field's response): 15 s on 4 vCPUs (Intel Xeon 6975P-C).", "pydefect, finite-size charge corrections, 18 runs: 2 to 5 s each on 4 vCPUs (AMD EPYC), summing to 43 s.", "Its runs, timed or not, include those on the perfect crystal, and the semilocal search for the defect's structures."]}}